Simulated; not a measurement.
{"formula": "Rb3CeU2O9", "space_group": "P3m1", "property": "relaxed structure and formation energy", "method": {"name": "r²SCAN+U (U = 1 eV on Ce and 1 eV on uranium)", "program": "dft", "known_error": "On oxides and halides of Ce and uranium in our tests, it missed measured formation enthalpies by 0.04 eV per atom on average."}, "notes": ["A learned potential took the relaxation's first steps, and DFT finished it. No distortion of lower symmetry was looked for, except any that an order of spins or orbitals brings, so the crystal may be unstable against one.", "The values with spin–orbit coupling rest on a further run, with no atom moved and the spins started along c. All the others leave it out.", "The hull is built from a list of measured and predicted phases of these elements, in the same method. Most of those were relaxed by a learned potential and then loosely by DFT, which in a few left the potential's cell as it was.", "The energies of the metals with a U, and of O₂, F₂ and Cl₂, each have a shift that is fitted to measured formation enthalpies.", "A label such as Rb1 counts that element's sites, in the structure's order.", "The formation energy is relative to bcc Rb, Ce's fitted energy, uranium's fitted energy and O₂'s fitted energy.", "Our list of phases has no other structure of this formula, so none was compared.", "The moments on uranium are the spins alone, without the orbital moment, which opposes the spin and is usually as large or larger. The real moments on uranium, and their order, may be quite different, or they may vanish.", "Uranium has no stable isotope, so this crystal is radioactive.", "The formation energy isn't corrected for spin–orbit coupling.", "In our tests on UO₂, CeO₂ and CeF₃, the gap in r²SCAN+U was about 1 to 3 eV too narrow (against the measured gaps in Chen and Kaltsoyannis, J. Phys. Chem. C 126, 11426, 2022; Lukens et al., Chemical Science, 2023; and Itoh et al., Journal of Luminescence, 2009).", "With spin–orbit coupling a gap in r²SCAN+U is usually too narrow, so it needn't be nearer the real one than the gap without.", "r²SCAN+U can choose the wrong magnetic order, or give one to a crystal that really has none.", "With a U, an order of the f orbitals can distort a crystal far more than it really does."], "caution": "Some of these results are doubtful; see the notes after them.", "structure": {"cell": {"a": 6.154, "c": 7.539}, "sites": [["Rb", "1a", 0, 0, 0], ["Rb", "1b", "1/3", "2/3", 0.3356], ["Rb", "1c", "2/3", "1/3", 0.6641], ["Ce", "1a", 0, 0, 0.4968], ["U", "1b", "1/3", "2/3", 0.8348], ["U", "1c", "2/3", "1/3", 0.1665], ["O", "3d", 0.1746, 0.8254, 0.6772], ["O", "3d", 0.4964, 0.5036, 0.9965], ["O", "3d", 0.8291, 0.1709, 0.3278]], "relaxed_in": "r²SCAN+U (U = 1 eV on Ce and 1 eV on uranium)", "before_relaxation": {"source": "a calculated one from the Alexandria database", "space_group": "P-3m1", "cell": {"a": 6.198, "c": 7.592}, "sites": [["Rb", "1a", 0, 0, 0], ["Rb", "2d", "1/3", "2/3", 0.3361], ["Ce", "1b", 0, 0, 0.5], ["U", "2d", "1/3", "2/3", 0.8352], ["O", "3e", 0.5, 0, 0], ["O", "6i", 0.1743, 0.8257, 0.6771]]}}, "values": {"formation_energy_eV_per_atom": -3.084, "energy_above_hull_meV_per_atom": 33, "band_gap_eV": 1.32, "gap_is_direct": false, "least_direct_gap_eV": 1.35, "density_g_per_cm3": 6.83, "volume_Å3_per_atom": 16.48, "magnetic_order": "ferromagnetic", "kind_of_order_is_decided_in_this_method": false, "net_moment_μB_per_formula_unit": 1.0, "band_gap_with_spin_orbit_eV": 1.08, "dimensions_of_bonding": 3, "is_polar": false, "nearest_neighbours_Å": {"U–O": 2.07, "Ce–O": 2.22, "Rb–O": 3.06}, "neighbours": {"Rb1, Rb2 and Rb3": "12 O at 3.06 to 3.09 Å [RbO₁₂ cuboctahedron]", "Ce": "6 O (3 at 2.22 and 3 at 2.31 Å) [CeO₆ octahedron]", "U1": "6 O (3 at 2.07 and 3 at 2.12 Å) [UO₆ octahedron]", "U2": "6 O (3 at 2.12 and 3 at 2.22 Å) [UO₆ octahedron]", "O1 and O3": "1 U at 2.07 to 2.12 Å, 1 Ce at 2.22 to 2.31 Å and 4 Rb at 3.06 to 3.08 Å", "O2": "2 U at 2.12 and 2.22 Å (180° apart) and 4 Rb (2 at 3.08 and 2 at 3.09 Å)"}, "shortest_distances_of_other_pairs_Å": {"Rb–Ce": 3.75, "Rb–U": 3.75}, "lowest_mixture_of_other_formulas": [{"formula": "Rb2UO4", "space_group": "I4/mmm", "share_of_atoms": 0.467, "formation_energy_eV_per_atom": -2.81, "structure_is_from": "the Materials Project"}, {"formula": "RbUO3", "space_group": "Pm-3m", "share_of_atoms": 0.333, "formation_energy_eV_per_atom": -3.158, "structure_is_from": "the Materials Project"}, {"formula": "CeO2", "space_group": "Fm-3m", "share_of_atoms": 0.2, "formation_energy_eV_per_atom": -3.768, "structure_is_from": "the Materials Project"}], "energy_above_that_mixture_meV_per_atom": 33}, "notes_on_the_results": {"notes": ["The lowest orders that were compared lie within 1 meV per magnetic atom of each other, so in this method the crystal would order only below about 10 K, if at all, unless other pairs of spins couple more strongly.", "The crystal's structure is within 0.1 Å of space group P-3m1.", "The crystal's relaxation began in space group P-3m1 with 15 atoms in the primitive cell, and didn't keep that symmetry.", "The magnetic order is undecided, since the lowest states are too close to rank with confidence.", "Occupations of the f shells' natural orbitals, out of 1 for each spin, with U = 1 eV on Ce and 1 eV on uranium: Ce, 0.11 × 3, 0.04 × 3, 0.00 in both spins; U2, majority 1.00, 0.22 × 3, 0.08 × 3 and minority 0.17 × 3, 0.08 × 3, 0.00; U1, 0.29, 0.28 × 2, 0.14 × 3, 0.00 in both spins. These 5f orbitals are found without spin–orbit coupling, which would mix them, so the real states are combinations of them.", "The electrons with a U may settle in several states, and this is the lowest that a search found in this cell. The orbitals with a U have less symmetry than the starting structure, and the atoms were free to follow.", "The band gap runs from the top of the valence bands at K in the majority spin to the bottom of the conduction bands at A in the other. The least direct gap within one spin lies at K."]}, "run_times": {"relaxation_and_ground_state": ["The learned potential PET-OMat, first guess at the structure, which DFT may not use (15 atoms): 10 s on 4 vCPUs (AMD EPYC).", "r²SCAN+U single point, 12 runs: from 23 s (15 atoms, 18 k-points, spin-polarised, light settings) to 1.9 min (15 atoms, 144 k-points, spin-polarised) on 4 vCPUs (Intel Xeon), summing to 10 min.", "r²SCAN+U single point, 3 runs (30 atoms, spin-polarised): from 52 s (18 k-points, light settings) to 3.2 min (72 k-points) on 16 vCPUs, summing to 5.2 min.", "r²SCAN+U search for the lowest filling of the orbitals, 3 runs (15 atoms, 18 k-points, spin-polarised, light settings): 26 s to 3.8 min each on 4 vCPUs, summing to 7.1 min.", "r²SCAN+U relaxation, 2 runs (15 atoms, spin-polarised): 31 s (36 k-points, 2 steps) and 2.4 min (100 k-points, 10 steps) on 16 vCPUs.", "r²SCAN+U single point with band energies, 2 runs (15 atoms, 144 k-points, spin-polarised): 44 s (bands at 7 k-points) and 56 s (bands at 39 k-points) on 16 vCPUs.", "r²SCAN+U+SOC single point with band energies, 2 runs (15 atoms, 36 k-points): 97 s (bands at 10 k-points) and 6.8 min (with a search for the band edges) on 16 vCPUs (AMD EPYC).", "Together these used 6.0 vCPU-hours."]}}